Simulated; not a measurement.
{"formula": "P4N4Cl8", "space_group": "P4_2/n", "property": "band gap", "method": {"name": "HSE06, without phonons or spin–orbit coupling, but for the values that name the coupling", "program": "dft", "known_error": "In our tests on crystals of molecules or rare-gas atoms, HSE06's gap was 2 to 4.6 eV narrower than our G₀W₀'s and 3.8 narrower than one measured band gap, though 0.3 above one edge of absorption."}, "notes": ["HSE06's band edges were sought on its k-mesh, at points where the ground state's bands lie at or near their edges, and where its own levels pointed to a narrower gap. So a place that symmetry doesn't fix is usually taken from those bands, and is only rough.", "Coordinates of k are in the reciprocal axes of the conventional cell.", "The remaining notes are on the crystal's structure and ground state.", "A real form can lie above another if it is made at high pressure or temperature. DFT can also misrank two forms, as r²SCAN puts rutile above anatase, and hcp Co above bcc."], "values": {"band_gap_eV": 5.43, "gap_type": "indirect", "valence_top_at": "Γ", "conduction_bottom_at": "near k = (0, 0, 0.37)", "least_direct_gap_eV": 5.48, "least_direct_gap_at": "near k = (0, 0, 0.33)", "band_gap_with_spin_orbit_eV": 5.43}, "structure": {"origin_choice": 2, "cell": {"a": 10.693, "c": 5.844}, "sites": [["P", "8g", 0.0729, 0.2038, 0.1877], ["N", "8g", 0.1111, 0.3455, 0.1658], ["Cl", "8g", 0.05, 0.1428, 0.8658], ["Cl", "8g", 0.0997, 0.8079, 0.6792]], "relaxed_in": "r²SCAN+rVV10", "starting_structure": "a measured one from the Crystallography Open Database"}, "ground_state": {"method": "r²SCAN+rVV10", "program": "dft", "energy_above_hull_meV_per_atom": 6, "band_gap_eV": 4.4, "magnetic_order": "none"}, "notes_on_the_results": {"notes": ["Spin–orbit coupling doesn't change the gap in r²SCAN on this structure, and so is taken not to change HSE06's.", "The remaining notes are on the crystal's structure and ground state.", "The crystal lies 6 meV per atom above another structure of this formula, one from our own calculations in space group P4_1, whose strongest bonds, judged by their lengths, form chains."]}, "run_times": {"this_property": ["HSE06 single point with band energies (32 atoms, 8 k-points, bands at 5 k-points): 49 s on 16 vCPUs (AMD EPYC).", "r²SCAN single point (32 atoms, 16 k-points): 16 s on 4 vCPUs (AMD EPYC).", "r²SCAN single point (32 atoms, 72 k-points): 11 s on 16 vCPUs (AMD EPYC).", "r²SCAN single point with band energies, 2 runs (32 atoms, 16 k-points): 10 s (bands at 16 k-points) and 14 s (bands at 28 k-points) on 16 vCPUs.", "r²SCAN+SOC single point with band energies (32 atoms, 16 k-points, with a search for the band edges over many further k-points): 21 s on 16 vCPUs (AMD EPYC).", "Together these used 29 vCPU-minutes.", "Of these, the runs added for a study of the band edges with spin–orbit coupling (methods run: r²SCAN, r²SCAN+SOC) used 16 vCPU-minutes.", "A calculation may also rest on runs that weren't added for it."]}}